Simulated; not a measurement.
{"formula": "Cs2ZrSe3", "space_group": "Cmcm", "property": "band gap under pressure", "method": {"name": "r²SCAN+rVV10, from cells of slightly less and more volume with the shape and atoms relaxed, at 0 K", "program": "dft", "known_error": "In our tests of r²SCAN on nine mostly stiff crystals without moments, the gap's dE/d ln V was on average 1.0 eV from the measured one and its dE/dP 7 meV per GPa, though a soft crystal's error per GPa can be many times that."}, "notes": ["The remaining notes are on the crystal's structure and ground state.", "The gap in r²SCAN+rVV10 is typically 20 to 30% too narrow, by our tests."], "structure": {"cell": {"a": 13.004, "b": 9.535, "c": 7.125}, "sites": [["Cs", "8g", 0.1539, 0.1642, 0.25], ["Zr", "4c", 0, 0.5821, 0.25], ["Se", "4c", 0, 0.8426, 0.25], ["Se", "8e", 0.3612, 0, 0]], "relaxed_in": "r²SCAN+rVV10", "starting_structure": "a calculated one from the Materials Project"}, "values": {"gap_slope_with_pressure_meV_per_GPa": -84.9, "gap_slope_with_log_volume_eV": 1.91, "least_direct_gap_slope_with_log_volume_eV": 1.91, "hydrostatic_bulk_modulus_GPa": 22.5}, "ground_state": {"method": "r²SCAN+rVV10", "program": "dft", "energy_above_hull_meV_per_atom": 0, "band_gap_eV": 1.67, "magnetic_order": "none"}, "notes_on_the_results": {"notes": ["With 2% less and more volume (steps of 0.02 in ln V), and the shape and atoms relaxed, the pressure changes by +0.47 and −0.43 GPa, which is a bulk modulus of 22.5 GPa. Each 1% of volume changes a by 0.51%, b by 0.24% and c by 0.25%.", "The r²SCAN+rVV10 gap changes by −39 meV when squeezed and by +38 meV when stretched, so dE/d ln V is 1.91 eV and dE/dP is −84.9 meV per GPa.", "The gap stays direct, so the least direct gap has nearly the same slope."]}, "run_times": {"this_property": ["r²SCAN+rVV10 relaxation in a fixed cell, 6 runs (12 atoms, 90 k-points): from 13 s (1 step) to 27 s (4 steps) on 16 vCPUs (AMD EPYC), summing to 2.0 min.", "r²SCAN+rVV10 single point with band energies, 3 runs (12 atoms, 24 k-points): from 8 s (bands at 26 k-points) to 10 s (bands at 32 k-points) on 16 vCPUs (AMD EPYC), summing to 27 s.", "Together these used 39 vCPU-minutes."]}}